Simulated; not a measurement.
{"material": "amorphous SiO₂/largely crystalline HfO₂ with an oxide layer of 50% Al and 50% B", "family": "dipole layers between amorphous silica and largely crystalline hafnia", "design": {"dopant": "Al", "codopant": "B", "share": 50}, "added_cations_1e14_per_cm2": {"Al": 3.63, "B": 3.63}, "method": "Learned potentials made this structure. NEP89 quenched the two films, and PET-MAD relaxed them, and then, with every mass set to 25 u, melted the middle of the stack at 5000 K, held it at 3200 K for 4.5 ps, cooled it to 1400 K in 9 ps and then to 100 K, and relaxed it. r²SCAN at 500 eV (PAW, Γ point, dipole correction) then relaxed it for up to 12 steps, towards 0.12 eV/Å. Atoms tagged 0 stayed where the potentials put them, and those tagged 2 moved as one body. The undoped stacks' and crystalline oxides' values were calculated beforehand in the DFT code, with the same PAW files. A threshold shift is the vacuum step of a blank, which is the same stack with a layer of HfO₂, less this stack's.", "check_against_measurements": "This method missed its check: for six elements, differences between mean shifts were 0.32 V off, where 0.25 was allowed and predicting no change gives 0.44. That supports a large change's direction, and not its size. The other quantities are unchecked. Measured with Al alone, in other stacks: +40 mV for each 10¹⁴/cm² (Suarez-Segovia et al., IEEE Electron Device Letters), and +0.12 V for 0.56 nm of its oxide (Zheng et al., IEEE Transactions on Electron Devices, 2022). No measured shift was compared for B.", "limits": "There is no silicon channel, gate metal or fixed charge, and the layer was put at the interface by hand. The potentials have no explicit long-range electrostatics. PET-MAD's energies favour large dipoles more than r²SCAN's do, so it probably exaggerates differences between layers. The slab's free faces can set its gap. The melt's height is fixed by an assumed volume for each oxide, which the added thickness mostly repeats.", "note": "This is one small glass. Its step scatters from glass to glass by 0.6 to 1.2 V, depending on the layer, so only the mean of many is a prediction. A state's shares are as the DFT code divides it among the atoms, and another division would give other shares.", "zero_of_the_shifts": "The blank only adds HfO₂ to HfO₂, which should shift nothing, yet its vacuum step lies 0.26 ± 0.05 V from that of the stack with no layer, for an unknown cause. So the zero of these shifts is unsure by about that much, and those from the blank were mostly more negative than the measured ones.", "threshold_shift_of_all_cells_V": {"mean": 0.003, "standard_error": 0.094, "cells": 128, "mean_from_the_stack_with_no_layer": 0.268}, "r2SCAN": {"vacuum_step_hafnia_less_silica_eV": -1.819, "slab_gap_eV": 4.253, "highest_filled_state_shares": {"O": 0.95, "Si": 0.02, "Hf": 0.0, "Al": 0.02, "B": 0.02}, "lowest_empty_state_shares": {"O": 0.41, "Si": 0.0, "Hf": 0.59, "Al": 0.0, "B": 0.0}, "threshold_shift_V": 0.192, "largest_force_left_eV_per_angstrom": 0.09, "dopants": {"Al": {"effective_coordination_number": 4.25, "oxygen_bond_angstrom": 1.793, "share_of_its_oxygens_on_Si": 0.53, "share_of_its_oxygens_on_Hf": 0.33}, "B": {"effective_coordination_number": 3.03, "oxygen_bond_angstrom": 1.39, "share_of_its_oxygens_on_Si": 0.42, "share_of_its_oxygens_on_Hf": 0.33}}, "Si_O_Si_bridges": 42, "oxygens_on_one_Si": 12, "O_O_bonds": 0}, "structure_from_the_learned_potentials": {"cell_angstrom": [10.5, 10.5, 29.0], "elements": "O O O Si O Si Si Si O O O O O O Si O Si Si O O O O O O Si O Si O O Si Si Si O Si O O O Si Si O O O O O O O O Si O O O Si O Si O O O O O O Si O Si O Si O Si O Si O Si O O O O O O O Hf O O O O O O Hf Hf Hf O Hf O Hf O O Hf O O O O O O O O O O Hf O O Hf O O O O Hf O Hf Hf O O O O Hf O Hf O O Hf O O O Hf Hf O O Hf Hf Hf Hf O Hf Hf O O Hf Al B Al O O O O O B O O O O O B Al O B Al O", "tags": "10100011111111100111100011000101010111110011101110101110000000100111000011211211212212221111122212121121122211221111222221211221111121222221222111111111111111111111", "positions_angstrom": [[6.737, 7.722, 11.502], [4.009, 0.845, 6.006], [0.281, 0.373, 11.456], [4.506, 9.771, 6.121], [3.148, 3.468, 6.474], [2.521, 4.906, 7.07], [3.442, 4.998, 10.065], [9.294, 2.958, 9.53], [4.344, 9.721, 12.486], [0.238, 4.064, 12.832], [8.427, 3.318, 10.876], [2.831, 9.375, 15.01], [1.98, 4.922, 10.822], [9.195, 8.928, 12.471], [6.135, 3.286, 14.278], [4.399, 2.02, 8.366], [7.486, 9.611, 6.313], [4.04, 1.986, 9.981], [2.759, 4.688, 13.257], [2.634, 1.138, 10.152], [6.99, 10.219, 12.009], [7.993, 0.663, 6.171], [10.472, 0.589, 6.556], [8.596, 8.468, 5.898], [5.433, 10.384, 11.503], [6.925, 5.378, 10.647], [9.773, 7.464, 6.454], [3.448, 8.718, 5.41], [9.188, 4.302, 8.584], [0.218, 9.294, 11.936], [3.411, 1.947, 7.069], [10.119, 5.367, 13.573], [0.634, 7.739, 5.565], [1.242, 1.544, 10.908], [2.069, 1.305, 7.727], [1.37, 9.199, 12.988], [0.542, 8.058, 16.235], [7.867, 8.927, 11.512], [1.714, 4.034, 12.18], [8.71, 5.458, 12.711], [2.666, 6.396, 6.362], [0.243, 10.16, 8.951], [8.551, 8.921, 9.999], [4.047, 3.544, 10.384], [1.926, 2.445, 12.084], [9.349, 5.873, 6.381], [5.544, 9.747, 10.023], [4.047, 9.426, 16.069], [0.442, 8.294, 10.634], [8.902, 1.745, 8.45], [5.085, 1.41, 11.076], [9.834, 4.478, 7.095], [4.426, 6.096, 10.753], [7.707, 4.505, 11.78], [0.294, 2.554, 10.023], [1.863, 9.152, 7.25], [10.144, 7.732, 8.031], [6.03, 9.548, 5.54], [9.42, 3.087, 6.29], [0.948, 4.583, 7.244], [9.185, 1.55, 6.849], [3.348, 5.159, 8.427], [5.942, 6.673, 10.5], [7.209, 9.273, 7.875], [2.166, 7.961, 6.136], [6.626, 3.89, 12.857], [10.052, 8.728, 9.348], [0.866, 6.454, 13.415], [1.078, 0.036, 7.612], [4.611, 9.432, 7.719], [5.838, 8.989, 8.673], [5.655, 7.423, 9.062], [2.399, 5.871, 15.232], [8.853, 6.168, 17.947], [1.768, 4.356, 23.538], [7.506, 2.938, 15.146], [5.951, 7.76, 19.919], [4.206, 0.847, 23.588], [9.763, 0.889, 17.868], [8.481, 4.432, 19.795], [1.803, 2.609, 21.581], [1.202, 0.889, 16.251], [1.766, 0.856, 23.534], [7.019, 7.85, 23.538], [0.704, 0.965, 19.853], [5.644, 4.35, 22.064], [0.396, 4.353, 22.062], [8.312, 6.099, 23.162], [0.679, 4.324, 19.84], [7.395, 2.629, 19.499], [9.122, 1.328, 16.025], [2.124, 6.074, 19.388], [8.464, 7.917, 19.718], [4.209, 4.349, 23.588], [5.644, 0.848, 22.065], [9.457, 0.852, 23.59], [3.253, 0.755, 19.613], [1.805, 9.601, 21.58], [5.948, 0.938, 19.947], [9.46, 4.351, 23.588], [8.677, 9.544, 17.802], [0.669, 9.709, 18.019], [9.776, 2.604, 21.772], [3.208, 4.334, 19.773], [6.056, 5.984, 17.997], [8.31, 9.599, 23.164], [9.78, 9.604, 21.774], [4.527, 2.599, 21.775], [7.311, 9.61, 19.445], [0.865, 5.917, 17.719], [7.054, 6.101, 21.579], [9.778, 6.101, 21.769], [3.197, 7.901, 19.478], [4.72, 4.296, 18.353], [3.562, 5.954, 17.906], [9.881, 4.434, 18.278], [8.309, 2.601, 23.165], [4.529, 9.598, 21.772], [7.055, 9.595, 21.581], [7.019, 4.353, 23.535], [1.768, 7.85, 23.532], [4.788, 0.96, 18.27], [1.805, 6.098, 21.576], [9.89, 7.953, 18.181], [0.671, 7.794, 19.816], [4.529, 6.099, 21.772], [0.393, 0.854, 22.065], [8.438, 0.834, 19.519], [5.718, 9.609, 18.19], [5.931, 4.308, 19.955], [2.046, 9.624, 19.498], [2.071, 2.565, 19.452], [9.46, 7.849, 23.584], [10.016, 5.358, 15.212], [0.396, 7.85, 22.06], [5.647, 7.848, 22.065], [3.06, 6.098, 23.16], [3.059, 2.6, 23.163], [4.209, 7.848, 23.588], [7.399, 6.154, 19.504], [3.06, 9.597, 23.162], [7.052, 2.599, 21.582], [7.016, 0.85, 23.535], [4.821, 7.608, 18.166], [0.838, 6.332, 15.916], [5.724, 0.936, 15.12], [3.023, 8.847, 13.234], [4.722, 0.425, 15.975], [3.117, 9.637, 17.437], [2.202, 3.024, 15.621], [5.412, 1.795, 14.131], [4.967, 4.122, 15.075], [2.285, 6.248, 13.726], [3.54, 2.615, 17.975], [6.034, 2.595, 17.969], [6.979, 0.64, 15.506], [8.844, 2.76, 18.045], [3.196, 7.142, 13.296], [1.493, 2.223, 16.414], [1.478, 9.618, 16.308], [0.88, 2.725, 17.655], [7.925, 1.669, 15.538], [3.208, 4.268, 14.932], [4.904, 8.112, 16.19]]}, "structure_after_r2SCAN": {"cell_angstrom": [10.5, 10.5, 29.0], "elements": "O O O Si O Si Si Si O O O O O O Si O Si Si O O O O O O Si O Si O O Si Si Si O Si O O O Si Si O O O O O O O O Si O O O Si O Si O O O O O O Si O Si O Si O Si O Si O Si O O O O O O O Hf O O O O O O Hf Hf Hf O Hf O Hf O O Hf O O O O O O O O O O Hf O O Hf O O O O Hf O Hf Hf O O O O Hf O Hf O O Hf O O O Hf Hf O O Hf Hf Hf Hf O Hf Hf O O Hf Al B Al O O O O O B O O O O O B Al O B Al O", "tags": "10100011111111100111100011000101010111110011101110101110000000100111000011211211212212221111122212121121122211221111222221211221111121222221222111111111111111111111", "positions_angstrom": [[6.751, 7.752, 11.513], [4.009, 0.845, 6.006], [0.314, 0.39, 11.458], [4.506, 9.771, 6.121], [3.148, 3.468, 6.474], [2.521, 4.906, 7.07], [3.488, 4.998, 10.042], [9.339, 2.953, 9.508], [4.421, 9.795, 12.422], [0.378, 4.085, 12.823], [8.528, 3.35, 10.882], [3.072, 9.419, 14.795], [2.01, 4.97, 10.778], [9.234, 8.929, 12.471], [6.355, 3.45, 14.146], [4.399, 2.02, 8.366], [7.486, 9.611, 6.313], [4.06, 1.974, 9.966], [2.915, 4.752, 13.123], [2.68, 1.085, 10.158], [7.06, 10.26, 11.981], [7.993, 0.663, 6.171], [10.472, 0.589, 6.556], [8.596, 8.468, 5.898], [5.518, 10.444, 11.457], [7.131, 5.489, 10.534], [9.773, 7.464, 6.454], [3.448, 8.718, 5.41], [9.188, 4.302, 8.584], [0.247, 9.311, 11.927], [3.411, 1.947, 7.069], [10.238, 5.345, 13.584], [0.634, 7.739, 5.565], [1.285, 1.54, 10.882], [2.069, 1.305, 7.727], [1.407, 9.205, 12.976], [0.775, 8.192, 15.922], [7.906, 8.937, 11.512], [1.822, 4.041, 12.114], [8.867, 5.506, 12.687], [2.666, 6.396, 6.362], [0.243, 10.16, 8.951], [8.575, 8.912, 10.001], [4.009, 3.522, 10.387], [1.993, 2.454, 12.036], [9.349, 5.873, 6.381], [5.59, 9.773, 10.005], [4.336, 9.53, 15.786], [0.475, 8.304, 10.631], [8.902, 1.745, 8.45], [5.173, 1.461, 11.021], [9.834, 4.478, 7.095], [4.551, 6.011, 10.741], [7.856, 4.612, 11.696], [0.35, 2.542, 9.977], [1.863, 9.152, 7.25], [10.144, 7.732, 8.031], [6.03, 9.548, 5.54], [9.42, 3.087, 6.29], [0.948, 4.583, 7.244], [9.185, 1.55, 6.849], [3.348, 5.159, 8.427], [6.019, 6.683, 10.478], [7.209, 9.273, 7.875], [2.166, 7.961, 6.136], [6.69, 4.117, 12.724], [10.07, 8.723, 9.345], [0.992, 6.468, 13.529], [1.078, 0.036, 7.612], [4.611, 9.432, 7.719], [5.838, 8.989, 8.673], [5.655, 7.423, 9.062], [2.719, 5.971, 15.068], [9.205, 6.332, 17.626], [2.208, 4.507, 23.2], [7.784, 3.072, 14.881], [6.356, 7.911, 19.581], [4.647, 0.998, 23.25], [10.102, 1.017, 17.516], [8.892, 4.58, 19.43], [2.243, 2.76, 21.243], [1.462, 0.973, 15.935], [2.207, 1.007, 23.196], [7.459, 8.002, 23.201], [1.121, 1.107, 19.533], [6.084, 4.501, 21.727], [0.836, 4.504, 21.725], [8.752, 6.25, 22.825], [1.079, 4.465, 19.472], [7.797, 2.782, 19.155], [9.404, 1.432, 15.692], [2.516, 6.213, 19.058], [8.856, 8.065, 19.424], [4.649, 4.5, 23.251], [6.084, 0.999, 21.728], [9.897, 1.003, 23.252], [3.657, 0.9, 19.298], [2.245, 9.752, 21.242], [6.358, 1.085, 19.614], [9.9, 4.502, 23.25], [9.027, 9.676, 17.479], [1.011, 9.831, 17.727], [10.216, 2.755, 21.435], [3.621, 4.471, 19.433], [6.438, 6.13, 17.657], [8.751, 9.75, 22.826], [10.221, 9.755, 21.437], [4.968, 2.75, 21.437], [7.694, 9.755, 19.105], [1.226, 6.128, 17.424], [7.494, 6.252, 21.241], [10.219, 6.252, 21.431], [3.6, 8.04, 19.167], [5.112, 4.438, 17.999], [3.94, 6.094, 17.584], [10.254, 4.594, 17.884], [8.75, 2.752, 22.827], [4.969, 9.749, 21.434], [7.495, 9.746, 21.244], [7.459, 4.504, 23.197], [2.209, 8.001, 23.194], [5.169, 1.102, 17.962], [2.245, 6.249, 21.238], [10.256, 8.086, 17.903], [1.082, 7.946, 19.512], [4.969, 6.25, 21.434], [0.833, 1.006, 21.727], [8.834, 0.981, 19.186], [6.084, 9.752, 17.862], [6.344, 4.46, 19.604], [2.44, 9.767, 19.164], [2.46, 2.714, 19.112], [9.901, 8.0, 23.247], [10.23, 5.303, 15.235], [0.836, 8.001, 21.722], [6.087, 7.999, 21.727], [3.5, 6.249, 22.823], [3.499, 2.751, 22.826], [4.649, 7.999, 23.251], [7.789, 6.292, 19.162], [3.5, 9.748, 22.825], [7.493, 2.75, 21.244], [7.456, 1.001, 23.197], [5.199, 7.739, 17.85], [1.089, 6.48, 15.585], [5.979, 1.069, 14.841], [3.094, 8.882, 13.059], [4.992, 0.524, 15.667], [3.445, 9.762, 17.161], [2.524, 3.049, 15.283], [5.623, 1.986, 13.923], [5.238, 4.264, 15.042], [2.504, 6.246, 13.576], [3.913, 2.753, 17.632], [6.42, 2.724, 17.636], [7.242, 0.774, 15.192], [9.226, 2.902, 17.696], [3.282, 7.183, 13.012], [1.802, 2.294, 16.096], [1.732, 9.713, 16.013], [1.246, 2.832, 17.321], [8.2, 1.788, 15.238], [3.492, 4.373, 14.784], [5.222, 8.238, 15.876]]}, "run_times": ["melt and quench of 2 cells with the learned potential PET-MAD, 64 runs (164 atoms): 2,103 to 6,297 s each on 4 vCPUs (AMD EPYC, Intel Xeon).", "r²SCAN relaxation, 128 runs (164 atoms): 118 to 925 s each on 16 vCPUs (AMD EPYC, Intel Xeon).", "HSE06 single point, 4 runs (164 atoms): 369 to 558 s each on 16 vCPUs (AMD EPYC)."]}